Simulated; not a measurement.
{"material": "amorphous Ti₁₉Nb₁₁Te₇₀ oxide", "family": "optical oxide films and glasses", "design": {"base": "Te", "second": "Ti", "second_percent": 19, "third": "Nb", "third_percent": 11, "fourth": null, "fourth_percent": 0}, "nominal_atomic_percent": {"Nb": 3.6, "O": 67.27, "Te": 22.91, "Ti": 6.22}, "method": "One cell of this glass, which learned potentials quenched from the melt and DFT then relaxed. One cell's values scatter about the glass's. Springs kept the hot anions from pairing. So fast a quench leaves more disorder than a real glass has, and the composition may really crystallise or unmix. VASP then calculated the cells in r²SCAN+rVV10 at one k-point, without spin. A cell counts as relaxed if no force is over 0.15 eV/Å. A learned potential proposes how the ions follow a strain or a field, and directions in which it slides are pinned. That can leave one cell's modulus a fifth too high. The moduli are Voigt's averages, an upper bound. Neighbours are counted within 1.32 times the cation's usual distance to its three nearest anions, and their means are over the cations. The mean bond length averages each kind of bond's median. The formation energy is from the elements' crystals and molecules, whose runs had their own cutoff and k-meshes, with no correction. The electrons' responses are plain r²SCAN's. The spectrum is of independent electrons on a finer mesh, with the empty bands raised by HSE06's shift. Tauc's line is fitted where α is 30,000 to 200,000 per cm, and no gap is given where it ends well below the cells' lowest transitions. The index is at 633 nm, from ε∞ in a finite field, with that spectrum's dispersion.", "check_against_measurements": {"summary": "Against measurements on dense films and bulk glasses of oxides and oxynitrides, this method's mean error, and its root-mean-square error in a change, were: density 1% low and 5% (45 cases); Young's modulus 18% low and 21% (29 cases); index 1% high and 3% (34 cases); dielectric constant κ 3% low and 37% (76 cases); Tauc gap 13% low and 23% (31 cases, and 1 with no value). Over amorphous materials of all sorts, they were 1% high and 2% for 50 bond lengths, and 1% high and 13% for 53 coordination numbers. No formation energy or thermal conductivity was compared.", "properties": {"density": {"bar": "met", "least_change_taken_as_resolved": "12%"}, "Young's modulus": {"bar": "missed, with an error in a change of 21% (23% among films), against a bar of 11% and 64% for predicting no change", "least_change_taken_as_resolved": "26%"}, "refractive index": {"bar": "missed, with an error in a change of 4.1% among films, against a bar of 3.5% and 19% for predicting no change", "least_change_taken_as_resolved": "7%"}, "dielectric constant κ": {"bar": "missed, with an error in a change of 37% (45% among films), against a bar of 15% and 90% for predicting no change", "least_change_taken_as_resolved": "57%"}, "Tauc gap": {"bar": "missed, with an error in a change of 23%, against a bar of 9% and 39% for predicting no change", "least_change_taken_as_resolved": "26%"}, "mean bond length": {"bar": "missed, with an error in a change of 2.7% among films, against a bar of 2% and 22% for predicting no change", "least_change_taken_as_resolved": "4%"}, "mean coordination number": {"bar": "missed, with an error in a change of 13% (15% among films), against a bar of 10% and 69% for predicting no change", "least_change_taken_as_resolved": "17%"}}}, "atoms_in_the_cell": {"Nb": 4, "O": 68, "Te": 23, "Ti": 6}, "density_g_per_cm3": 5.025, "youngs_modulus_gpa": 46.975, "mean_coordination": 4.242, "mean_bond_length_angstrom": 1.925, "formation_energy_ev_per_atom": -1.728, "bulk_modulus_gpa": 30.561, "shear_modulus_gpa": 18.884, "failures": [], "structure_from_the_learned_potential": {"cubic_cell_side_angstrom": 11.457, "positions_angstrom": {"Nb": [[8.664, 6.465, 2.397], [0.428, 5.469, 1.828], [5.588, 0.711, 5.766], [6.251, 2.734, 9.358]], "O": [[4.192, 11.208, 6.529], [6.24, 6.437, 10.152], [9.944, 4.658, 10.234], [10.164, 5.405, 2.97], [7.371, 8.362, 5.391], [5.697, 10.518, 1.686], [9.212, 11.403, 1.215], [9.732, 2.111, 10.787], [7.773, 6.49, 7.504], [9.878, 0.175, 6.643], [8.064, 9.988, 2.882], [8.422, 5.306, 0.877], [9.751, 8.875, 6.39], [4.71, 4.243, 1.556], [7.461, 6.235, 3.752], [6.906, 11.188, 7.108], [3.986, 8.888, 9.987], [10.903, 6.658, 0.582], [4.596, 8.867, 4.926], [6.447, 4.354, 8.367], [1.198, 5.466, 9.857], [7.311, 7.579, 1.331], [6.698, 2.283, 5.89], [0.381, 6.998, 7.766], [3.216, 6.451, 7.653], [1.097, 4.81, 3.578], [0.237, 10.407, 1.884], [4.622, 7.375, 0.69], [0.042, 2.306, 5.55], [0.044, 3.942, 8.06], [8.783, 0.986, 4.018], [4.875, 2.048, 7.815], [8.521, 3.748, 4.691], [6.281, 11.301, 4.256], [2.471, 7.267, 5.108], [6.458, 0.715, 9.753], [8.681, 2.777, 1.898], [1.903, 9.725, 4.115], [3.994, 0.459, 11.18], [7.421, 3.423, 10.693], [2.635, 11.162, 8.835], [1.309, 0.797, 10.774], [0.087, 9.66, 8.127], [1.552, 4.932, 6.185], [2.208, 5.381, 1.156], [8.002, 2.091, 8.274], [5.504, 8.119, 7.494], [1.254, 9.423, 10.512], [9.798, 9.069, 0.326], [10.578, 11.137, 10.259], [0.574, 1.093, 8.145], [4.319, 1.715, 4.777], [3.044, 8.986, 7.251], [2.867, 3.97, 8.4], [2.545, 2.999, 0.168], [1.057, 7.429, 2.577], [11.168, 3.994, 0.957], [10.551, 10.259, 4.075], [5.247, 6.456, 5.221], [4.78, 3.021, 10.443], [5.944, 3.671, 3.649], [4.533, 4.151, 6.003], [8.713, 7.417, 9.974], [2.583, 0.475, 2.469], [9.615, 8.034, 2.761], [11.136, 6.937, 5.173], [4.942, 1.53, 2.127], [3.118, 9.671, 1.181]], "Te": [[7.944, 0.269, 8.642], [2.611, 8.043, 3.385], [0.169, 3.86, 10.005], [9.579, 2.663, 3.592], [3.651, 4.61, 0.062], [10.504, 7.822, 10.589], [10.718, 2.061, 7.205], [7.772, 5.628, 9.299], [1.04, 11.263, 3.38], [6.183, 8.023, 11.376], [9.138, 10.523, 5.306], [4.228, 2.959, 3.109], [10.702, 0.824, 0.317], [11.437, 5.073, 5.113], [6.533, 4.126, 5.442], [2.684, 8.41, 11.266], [5.984, 7.799, 4.107], [2.892, 1.649, 10.187], [7.138, 0.137, 2.502], [4.126, 10.152, 8.251], [7.347, 8.346, 7.301], [3.404, 2.933, 6.92], [0.224, 8.429, 6.526]], "Ti": [[0.726, 10.864, 9.257], [8.955, 3.696, 0.274], [4.035, 11.332, 1.417], [3.909, 7.541, 6.346], [9.836, 9.715, 2.099], [1.703, 5.559, 7.945]]}}, "structure_relaxed_by_dft": {"cubic_cell_side_angstrom": 11.566, "positions_angstrom": {"Nb": [[8.729, 6.514, 2.444], [0.374, 5.481, 1.893], [5.656, 0.709, 5.804], [6.292, 2.813, 9.492]], "O": [[4.293, 11.354, 6.66], [6.354, 6.443, 10.277], [10.071, 4.703, 10.385], [10.241, 5.502, 3.065], [7.44, 8.467, 5.494], [5.703, 10.628, 1.746], [9.351, 11.492, 1.196], [9.85, 2.124, 10.933], [7.788, 6.59, 7.598], [10.277, 0.112, 6.492], [8.121, 10.08, 2.856], [8.531, 5.304, 0.951], [9.89, 8.968, 6.432], [4.662, 4.233, 1.602], [7.532, 6.318, 3.817], [7.01, 11.352, 7.18], [3.989, 9.015, 10.077], [10.969, 6.695, 0.641], [4.683, 8.976, 5.002], [6.525, 4.415, 8.464], [1.161, 5.513, 9.869], [7.331, 7.568, 1.346], [6.744, 2.302, 5.944], [0.462, 7.128, 7.829], [3.292, 6.571, 7.701], [1.058, 4.877, 3.67], [0.238, 10.445, 1.854], [4.662, 7.403, 0.639], [0.172, 2.427, 5.649], [11.483, 3.902, 8.131], [8.842, 0.977, 4.02], [4.918, 2.141, 7.928], [8.517, 3.742, 4.65], [6.363, 11.368, 4.307], [2.522, 7.391, 5.165], [6.478, 0.774, 9.824], [8.774, 2.759, 1.903], [1.934, 9.782, 4.06], [4.015, 0.484, 11.305], [7.527, 3.492, 10.781], [2.675, 11.295, 8.918], [1.337, 0.813, 10.845], [0.14, 9.758, 8.192], [1.531, 5.043, 6.276], [2.162, 5.355, 1.196], [8.056, 2.148, 8.364], [5.572, 8.248, 7.594], [1.286, 9.568, 10.613], [9.907, 9.127, 0.295], [10.707, 11.267, 10.337], [0.582, 1.105, 8.231], [4.387, 1.701, 4.822], [3.115, 9.123, 7.324], [2.888, 4.06, 8.439], [2.559, 2.995, 0.151], [1.06, 7.468, 2.64], [11.212, 4.012, 1.071], [10.62, 10.29, 4.012], [5.309, 6.568, 5.3], [4.829, 3.109, 10.565], [5.938, 3.69, 3.693], [4.583, 4.165, 6.053], [8.831, 7.442, 10.09], [2.555, 0.437, 2.454], [9.65, 8.117, 2.737], [11.283, 7.02, 5.271], [4.93, 1.527, 2.188], [3.162, 9.76, 1.164]], "Te": [[7.969, 0.342, 8.743], [2.616, 8.077, 3.406], [0.155, 3.905, 10.025], [9.611, 2.657, 3.597], [3.614, 4.627, 0.114], [10.598, 7.825, 10.729], [10.86, 2.025, 7.212], [7.842, 5.662, 9.347], [1.032, 11.294, 3.346], [6.244, 8.026, 11.489], [9.311, 10.592, 5.333], [4.233, 2.954, 3.17], [10.818, 0.808, 0.302], [11.527, 5.151, 5.204], [6.573, 4.124, 5.461], [2.689, 8.541, 11.344], [6.069, 7.898, 4.2], [2.912, 1.647, 10.29], [7.16, 0.101, 2.551], [4.161, 10.279, 8.356], [7.405, 8.442, 7.392], [3.461, 2.977, 7.013], [0.253, 8.533, 6.583]], "Ti": [[0.738, 10.974, 9.329], [9.065, 3.728, 0.285], [4.048, 11.438, 1.433], [3.98, 7.685, 6.387], [9.909, 9.796, 2.068], [1.79, 5.689, 7.996]]}}, "run_times": ["melt and quench on the learned potential PET-MAD-S 1.6 (with VASP's single points, to correct its pressure), 6 runs (97 to 101 atoms): 6,287 to 6,856 s each on 4 vCPUs (AMD EPYC).", "r²SCAN+rVV10 relaxation in VASP, 6 runs (97 to 101 atoms): 455 to 1,359 s each on 16 vCPUs (AMD EPYC, Intel Xeon).", "r²SCAN response to a field in VASP, 4 runs (97 to 101 atoms): 1,001 to 2,672 s each on 16 vCPUs (AMD EPYC, Intel Xeon).", "r²SCAN+rVV10 force constants in VASP, 4 runs (97 to 101 atoms): 464 to 1,013 s each on 16 vCPUs (AMD EPYC).", "r²SCAN+rVV10 elastic constants in VASP, 6 runs (97 to 101 atoms): 994 to 1,680 s each on 16 vCPUs (AMD EPYC, Intel Xeon).", "HSE06 levels in VASP, 4 runs (97 to 101 atoms): 161 to 318 s each on 16 vCPUs (AMD EPYC, Intel Xeon).", "r²SCAN optical spectrum in VASP, 4 runs (97 to 101 atoms): 341 to 917 s each on 16 vCPUs (AMD EPYC, Intel Xeon)."]}